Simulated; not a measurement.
{"series": "Loss of Br from PBrₙ as a radical, in the gas", "what_changes": "the number of ligands, n", "about": "These values are gathered from the members' own records, and the series may have further members that aren't given here. A pair of members is compared in the methods that have both. The methods disagree on it if two put it in opposite orders, each by more than any stated margin, and it's otherwise too close to tell if one is within that margin. Signs are counted likewise. A percentage is null where the mean size is within the margin. Agreement between methods doesn't show that they're right.", "quantities": [{"quantity": "the reaction's enthalpy at 298 K, in kJ/mol", "methods_and_checks": ["Single points, in Gaussian bases, on PBE0-D3(BJ) structures, with shared vibrational and spin–orbit terms. CCSD(T) is in a triple-zeta basis, with MP2's correction to quadruple zeta. A member may never have been made. The check that follows covers only the members that are marked as within it. On 36 measured main-group bond enthalpies (nearly all to H, halogens or alkyls, and none of them to Ga or In), ωB97M-V is off by a mean of 10 kJ/mol (3.1%), and passes the marks that were set beforehand."], "members": [{"member": "PBr3", "note": "It's within the check.", "ωB97M-V": 245.1, "PBE0-D3(BJ)": 249.3, "r²SCAN-D4": 249.1, "ωB97M(2)": 251.5, "CCSD(T)": 245.2}, {"member": "PBr2", "note": "It's within the check.", "ωB97M-V": 258.1, "PBE0-D3(BJ)": 267.5, "r²SCAN-D4": 268.9, "ωB97M(2)": 258.5, "CCSD(T)": 251.9}, {"member": "PBr", "note": "It's within the check.", "ωB97M-V": 267.4, "PBE0-D3(BJ)": 282.7, "r²SCAN-D4": 286.3, "ωB97M(2)": 260.4, "CCSD(T)": 252.8}], "agreement": {"margin": 4.0, "all methods": {"on_each_member's_sign": {"agree": 3, "disagree": 0}, "on_each_pair's_order": {"agree": 2, "disagree": 0, "too_close_to_tell": 1}}, "PBE0-D3(BJ) against ωB97M-V": {"on_each_member's_sign": {"agree": 3, "disagree": 0}, "on_each_pair's_order": {"agree": 3, "disagree": 0}, "mean_difference": 9.63, "mean_absolute_difference_as_percent_of_the_mean_size": 3.8, "mean_absolute_difference_in_changes_between_members_as_percent_of_their_mean_size": 49.8}, "r²SCAN-D4 against ωB97M-V": {"on_each_member's_sign": {"agree": 3, "disagree": 0}, "on_each_pair's_order": {"agree": 3, "disagree": 0}, "mean_difference": 11.2, "mean_absolute_difference_as_percent_of_the_mean_size": 4.4, "mean_absolute_difference_in_changes_between_members_as_percent_of_their_mean_size": 66.8}, "ωB97M(2) against ωB97M-V": {"on_each_member's_sign": {"agree": 3, "disagree": 0}, "on_each_pair's_order": {"agree": 2, "disagree": 0, "too_close_to_tell": 1}, "mean_difference": -0.0667, "mean_absolute_difference_as_percent_of_the_mean_size": 1.8, "mean_absolute_difference_in_changes_between_members_as_percent_of_their_mean_size": 60.1}, "CCSD(T) against ωB97M-V": {"on_each_member's_sign": {"agree": 3, "disagree": 0}, "on_each_pair's_order": {"agree": 2, "disagree": 0, "too_close_to_tell": 1}, "mean_difference": -6.9, "mean_absolute_difference_as_percent_of_the_mean_size": 2.7, "mean_absolute_difference_in_changes_between_members_as_percent_of_their_mean_size": 65.9}}}, {"quantity": "the length of the bond that breaks, in Å", "methods_and_checks": ["Relaxed in PBE0-D3(BJ), in the DFT code. On 33 measured gas-phase bond lengths, PBE0-D3(BJ) is off by a mean of 0.009 Å (0.5%), and passes the marks that were set beforehand."], "members": [{"member": "PBr3", "PBE0-D3(BJ)": 2.221}, {"member": "PBr2", "PBE0-D3(BJ)": 2.199}, {"member": "PBr", "PBE0-D3(BJ)": 2.171}]}]}